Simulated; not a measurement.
{"formula": "MgCd2ZnTe4", "space_group": "I-4", "property": "point defect", "of": {"defect": "Mn on Mg's site"}, "method": {"name": "HSE06 supercell at one k-point, with the atoms held where r²SCAN+rVV10 left them after a search in PBEsol, and corrected for its size", "program": "VASP 6.6.1, with our DFT code for the band gap and the permittivities, and pydefect 0.10.1 for the correction", "known_error": "Twelve levels of V to Ni in five semiconductors, none an oxide or halide, lay 0.2 eV too near the valence band on average and up to 0.75."}, "notes": ["Charges from +3 to −3 were calculated, in a supercell of 48 atoms whose images lie 11.9 Å apart. There, at one mean-value k-point, away from Γ, VASP relaxed 37 defect structures with PBEsol, and then, with r²SCAN+rVV10, the best at each charge that the defect held. A relaxation stops, often at its first step in the second functional, once it is predicted to gain under 4 meV more in the first or 8 meV in the second, and that gain is counted. One that runs out of steps may have up to 50 meV left. The size correction (after Kumagai and Oba) uses a static permittivity of 9.5 to 9.6 by axis.", "Where Mn has a partly filled d or f shell, its levels are less sure, since its structures and spins are r²SCAN's, and a hybrid too can misplace such a shell.", "Only the nearest neighbours are listed, so longer bonds may be left out.", "The remaining notes are on the crystal's structure and ground state.", "The gap in r²SCAN+rVV10 is typically 20 to 30% too narrow, by our tests.", "With spin–orbit coupling a gap in r²SCAN+rVV10 is usually too narrow, so it needn't be nearer the real one than the gap without."], "structure": {"cell": {"a": 6.387, "c": 12.766}, "sites": [["Mg", "2a", 0, 0, 0], ["Cd", "2b", 0, 0, 0.5], ["Cd", "2c", 0, 0.5, 0.25], ["Zn", "2d", 0, 0.5, 0.75], ["Te", "8g", 0.2345, 0.2593, 0.8711]], "relaxed_in": "r²SCAN+rVV10", "starting_structure": "a calculated one from the Open Quantum Materials Database"}, "values": {"host_band_gap_eV": 2.14, "stable_charges": [0], "transition_levels": []}, "ground_state": {"method": "r²SCAN+rVV10", "program": "our DFT code", "energy_above_hull_meV_per_atom": 8, "magnetic_order": "none"}, "notes_on_the_results": {"notes": ["VASP then ran HSE06 on two of the defect's structures and on the perfect cell, with the atoms held. Those are the states that were stable in r²SCAN or might become so, and the hybrid hasn't tested any other charge. The valence-band top is the perfect cell's highest level, moved by r²SCAN's step from its k-point to the true top, and the gap of 2.1 eV is HSE06's by our DFT code. These values leave out spin–orbit coupling, which narrows the ground state's gap by 0.26 eV.", "The defect is neutral at every Fermi level, with no level found in the gap. No positive state was found to be stable in the gap (though the crossing (+1/0) lies only 0.03 eV inside the valence band). No negative state was found to be stable in the gap.", "Counting from the valence-band top, the study from r²SCAN+rVV10's energies, in the same gap, has no level in the gap.", "At a charge of 0, with five unpaired electrons and 98% of the atoms' spin on one Mn, it has 4 Te at 2.74 Å, where Mg had 4 Te at 2.77 Å."]}, "run_times": {"this_property": ["Our DFT code, r²SCAN single point, 2 runs (8 atoms): 14 s (128 k-points) and 20 s (32 k-points) on 4 vCPUs.", "Our DFT code, r²SCAN single point with band energies (8 atoms, 32 k-points, bands at 49 k-points): 5 s on 16 vCPUs (AMD EPYC).", "Our DFT code, r²SCAN single point with band energies, 2 runs (8 atoms): 6 s (75 k-points, bands at 4 k-points) and 12 s (32 k-points, bands at 13 k-points) on 4 vCPUs.", "Our DFT code, HSE06 single point with band energies (8 atoms, 32 k-points, bands at 1 k-point): 43 s on 16 vCPUs (Intel Xeon).", "Our DFT code, r²SCAN DFPT Γ-point phonons, permittivity and Born charges with their ground state (8 atoms, 75 k-points, 7×7×7 k-mesh for the density and further k-points of its own for the field's response): 3.4 min on 4 vCPUs (Intel Xeon 6975P-C).", "pydefect, finite-size charge corrections, 40 runs: 1 to 4 s each on 4 vCPUs, summing to 88 s.", "Its runs, timed or not, include those on the perfect crystal, and the semilocal search for the defect's structures."]}}